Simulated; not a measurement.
{"subject": "A step of wet etching: the Si–O bond of Si(CH₃)(OH)₂–OSiH₃, attacked in water by water, helped by NH₄⁺, with 3 further water molecules", "context": "The cluster is a free molecule that stands for one site of a low-k organosilicate, with no lattice to hold it. The etchant is met in ammonium salts. Clusters and etchants are crossed systematically, so this needn't be a workable etch, and one step's rate isn't a film's etch rate.", "cluster_smiles": "C[Si:1](O)(O)[O:2][SiH3]", "etchant_smiles": "[OH2:3].[NH4+]", "numbered_atoms": "1 is the centre, 2 leaves it, and 3 or an atom like it attacks. Protons on N, O, S and halogens are free to move, so the names are of the starting forms.", "total_charge": 1, "method": {"search": "A learned potential (OrbMol-v2), with a correction for the solvent that we fitted to DFT, searched at random for the complexes, intermediates and saddles, with protons passing directly or by way of the other molecules. It kept only paths on which the named etchant breaks the named bond, though a water may bind the centre too, and which leave the cluster's other bonds whole. So an attack by another of the molecules, on another bond or on a capping group may be faster. Most of that search ran on a quicker network that we taught to copy the potential, which then refined the lowest. All structures are closed shells, so no path by way of radicals, or of the solid's own electrons and holes, was searched.", "structures_and_vibrations": "B3LYP-D4 in PySCF, in a C-PCM continuum of water with SMD's radii (but at least 2 Å for metals), then converged the lowest candidates, followed each saddle downhill to both its ends by relaxations in short steps, and gave the vibrations, by differences of its forces. Its basis is def2-SVP on H to F, and def2-TZVP on heavier atoms without the main groups' f functions, with diffuse functions on N, chalcogens and halogens. Every structure, vibration and energy here is from DFT or beyond. ", "energies": "Final energies are single points by PySCF, in the def2-TZVPD basis with density fitting, in SMD's continuum of water at 25 °C, with SMD18's radii for Br and I and at least 2 Å for each metal. Elements past Kr have def2's scalar-relativistic core potentials, and there is no other relativity, no spin–orbit coupling and no counterpoise correction. The second continuum is C-PCM, with 1.2 times the van der Waals radii (1.32 Å for H, and at least 2.4 Å for metals) and no surface tensions. The values in a vacuum are on the same structures. There most ions with two or more negative charges don't bind their last electrons, which only the basis holds in. CCSD(T) is a composite estimate of its basis limit in a vacuum, with ωB97M-V's solvation energy added: Hartree–Fock in quadruple zeta, MP2's correlation extrapolated from triple and quadruple zeta (both by PySCF), and Psi4's DLPNO-CCSD(T) less its local MP2 in triple zeta, with its normal cut-offs, but for a tight one on pairs and looser ones on triples. The bases are jun-cc-pV(n+d)Z for H, B to F and Al to Cl, cc-pwCVnZ for the d block, and aug-cc-pwCVnZ less its highest diffuse shell for the heavier p block, with core potentials from Cu on. The d block's outer cores and the heavier p block's d shells are correlated, and other cores are frozen. On 14 small reactions of ours, the local approximation was 0.014 eV (0.6% of their mean size) from canonical CCSD(T) on average, and at most 0.04 eV (3%), and bound every complex a little too weakly.", "charges_and_bond_orders": "Charges, Wiberg's bond orders (both in intrinsic atomic orbitals) and frontier levels are ωB97M-V's in SMD. Atoms are numbered by their lines in that point's own structure, and angles are in degrees.", "free_energies": "A free energy adds to each method's energy the zero-point and thermal terms of a rigid rotor and harmonic oscillator, with Grimme's free-rotor entropy for soft modes, at 1 mol/L. Each state is the lowest arrangement that was found for it, with no symmetry number or entropy of conformers, so values are for one bond. Changes of conformer and of hydrogen bonds, the moves of protons away from an intermediate's centre or within the reactants' and products' complexes, and a metal's uptake of water are all taken to be fast.", "barriers_and_rates": "The barrier is the largest rise in free energy along the path, from the separate reactants, their complex, or any intermediate that is reached before that rise's top. B3LYP-D4, with estimated thermal terms, judges which minima off the path are so reached. But where such a minimum seemed deep enough to raise the barrier, and its way in lay within about 30 kJ/mol of that top, ωB97M-V at 25 °C settles it for all methods. Every method's barrier is along the path that is lowest by ωB97M-V, which needn't be its own lowest. Rates are Eyring's, with no tunnelling or recrossing. The continuum is that of pure water at 25 °C at every temperature, which is a rough stand-in for a hot or concentrated bath, and its own entropy is counted in the energy. Bringing molecules together costs a gas's entropy here, so a barrier from the separate reactants probably grows too fast with temperature, by roughly 15 kJ/mol in 100 K, and these rates give no reliable activation energy."}, "known_errors": "These calculations missed their check against measurements, in every method. On 31 measured rates of molecules in water, ωB97M-V's barriers are 13 kJ/mol (17%) off on average, which is over a hundredfold in rate. It orders 49 of 53 clearly different pairs of molecules' rates rightly, but its differences are about as far off as the measured ones are large. Against 19 etch rates of Si, Ge and their compounds, each taken as one site's barrier, it's 27 kJ/mol (30%) off, and orders only 16 of 21 clear pairs rightly, so it doesn't predict selectivities. Its 22 activation energies are 30 kJ/mol (51%) too low on average. No molecule tested an oxidation, fluoride's attack on Si, or any bond of Si or Ge but Si–O, and nothing tested HfO₂, ZrO₂, a low-k film or any III–V compound but AlN. For Si–O bonds, ωB97M-V's barriers are 13 kJ/mol (19%) too high on average for four methylsiloxanes with H₃O⁺ and OH⁻, but 30 (30%) too low against six etch rates of silica. Water's own path also runs in such a bath, so a barrier above water's doesn't mean that this etchant slows the step. In our own tests, three new searches in place of the one, with an earlier and less thorough way of following them up, moved 102 barriers by 4 kJ/mol (6%) on average, 13 of them by over 10, and by at most 26. Converging and vibrating the structures again in a triple-zeta basis on every atom moved 21 smaller cases' barriers by 1.2 kJ/mol (1.4%) on average, and by at most 4. The forces leave out the grid's response. Adding it, on a finer grid, moved 34 structures' free energies by 0.3 kJ/mol on average (0.4% of a typical barrier), and by at most 3.", "separate_reactants": {"about": "The zero of every level is the cluster alone at 1 mol/L, and the etchant together with its waters at 1 mol/L, each in the continuum. The etchant's waters are arranged as in a further search, for forms with fewer hydrogen bonds, whose softer vibrations lower the free energy. ", "cluster": {"centre": "Si2", "centre's_charge": 1.86, "centre's_neighbours": [{"atoms": "Si2–O5", "group": "O(Si), which leaves", "length_ang": 1.635, "bond_order": 0.72, "charge": -1.02, "hydrogen_bonds_accepted": 0}, {"atoms": "Si2–C1", "group": "CH₃", "length_ang": 1.839, "bond_order": 0.8, "charge": -0.94, "angle_from_the_leaving_atom": 112}, {"atoms": "Si2–O3", "group": "OH", "length_ang": 1.648, "bond_order": 0.75, "charge": -0.91, "hydrogen_bonds_accepted": 0, "angle_from_the_leaving_atom": 110}, {"atoms": "Si2–O4", "group": "OH", "length_ang": 1.653, "bond_order": 0.74, "charge": -0.92, "hydrogen_bonds_accepted": 0, "angle_from_the_leaving_atom": 104}], "highest_filled_eV": -10.98, "lowest_empty_eV": 0.73}, "etchant_with_its_waters": {"molecules": "NH₄⁺ + 4 H₂O", "highest_filled_eV": -11.827, "imaginary_modes_counted_as_real_per_cm": ["42i", "26i", "24i"]}}, "mechanism": "associative: the centre takes a new group, and the bond breaks afterwards", "lowest_path_found": [{"point": "the reactants' complex", "molecules": "Si₂CH₈O₃ + NH₄⁺ + 4 H₂O", "free_energy_at_25_C_kJ_per_mol": {"ωB97M-V": 28.8, "PBE0-D3(BJ)": 19.0, "r²SCAN-D4": 15.3, "LC-ωPBE-D3(BJ)": 30.4, "ωB97M-V in C-PCM": 28.2}, "energy_without_thermal_terms_by_ωB97M-V_kJ_per_mol": -64.1, "centre": "Si2", "centre's_charge": 1.83, "centre's_neighbours": [{"atoms": "Si2–O5", "group": "O(Si), which leaves", "length_ang": 1.634, "bond_order": 0.73, "charge": -1.01, "hydrogen_bonds_accepted": 0}, {"atoms": "Si2–C1", "group": "CH₃", "length_ang": 1.839, "bond_order": 0.81, "charge": -0.94, "angle_from_the_leaving_atom": 112}, {"atoms": "Si2–O3", "group": "OH", "length_ang": 1.654, "bond_order": 0.73, "charge": -0.91, "hydrogen_bonds_accepted": 1, "angle_from_the_leaving_atom": 105}, {"atoms": "Si2–O4", "group": "OH", "length_ang": 1.651, "bond_order": 0.74, "charge": -0.91, "hydrogen_bonds_accepted": 1, "angle_from_the_leaving_atom": 109}]}, {"point": "saddle 1", "what": "Between the two ends of its descents, Si2–O9 forms, H26 moves from O9 to O10 and H28 moves from O10 to O7.", "unstable_mode_per_cm": "652i", "that_mode_mostly_changes": ["O10–H28", "O7–H28"], "free_energy_at_25_C_kJ_per_mol": {"ωB97M-V": 122.1, "PBE0-D3(BJ)": 108.8, "r²SCAN-D4": 96.1, "LC-ωPBE-D3(BJ)": 119.8, "ωB97M-V in C-PCM": 128.9}, "energy_without_thermal_terms_by_ωB97M-V_kJ_per_mol": 22.6, "centre": "Si2", "centre's_charge": 1.76, "centre's_neighbours": [{"atoms": "Si2–O5", "group": "O(Si), which leaves", "length_ang": 1.817, "bond_order": 0.49, "charge": -1.02, "hydrogen_bonds_accepted": 1}, {"atoms": "Si2–C1", "group": "CH₃", "length_ang": 1.879, "bond_order": 0.78, "charge": -0.92, "angle_from_the_leaving_atom": 94}, {"atoms": "Si2–O3", "group": "OH", "length_ang": 1.711, "bond_order": 0.65, "charge": -0.87, "hydrogen_bonds_accepted": 1, "angle_from_the_leaving_atom": 89}, {"atoms": "Si2–O4", "group": "OH", "length_ang": 1.707, "bond_order": 0.67, "charge": -0.88, "hydrogen_bonds_accepted": 1, "angle_from_the_leaving_atom": 88}, {"atoms": "Si2–O9", "group": "OH", "length_ang": 1.823, "bond_order": 0.51, "charge": -0.87, "hydrogen_bonds_accepted": 1, "angle_from_the_leaving_atom": 172}], "other_changing_bonds": [{"atoms": "O7–H28", "length_ang": 1.2, "bond_order": 0.43}, {"atoms": "O9–H26", "length_ang": 1.489, "bond_order": 0.22}, {"atoms": "O10–H26", "length_ang": 1.045, "bond_order": 0.62}, {"atoms": "O10–H28", "length_ang": 1.223, "bond_order": 0.41}]}, {"point": "intermediate 1", "what": "an adduct", "molecules": "Si₂CH₉O₄⁻ + H₃O⁺ + NH₄⁺ + 2 H₂O", "free_energy_at_25_C_kJ_per_mol": {"ωB97M-V": 118.9, "PBE0-D3(BJ)": 109.1, "r²SCAN-D4": 95.9, "LC-ωPBE-D3(BJ)": 118.2, "ωB97M-V in C-PCM": 125.8}, "energy_without_thermal_terms_by_ωB97M-V_kJ_per_mol": 17.7, "centre": "Si2", "centre's_charge": 1.76, "centre's_neighbours": [{"atoms": "Si2–O5", "group": "O(Si), which leaves", "length_ang": 1.766, "bond_order": 0.55, "charge": -1.04, "hydrogen_bonds_accepted": 0}, {"atoms": "Si2–C1", "group": "CH₃", "length_ang": 1.878, "bond_order": 0.78, "charge": -0.91, "angle_from_the_leaving_atom": 95}, {"atoms": "Si2–O3", "group": "OH", "length_ang": 1.725, "bond_order": 0.63, "charge": -0.85, "hydrogen_bonds_accepted": 1, "angle_from_the_leaving_atom": 88}, {"atoms": "Si2–O4", "group": "OH", "length_ang": 1.707, "bond_order": 0.66, "charge": -0.87, "hydrogen_bonds_accepted": 1, "angle_from_the_leaving_atom": 90}, {"atoms": "Si2–O9", "group": "OH", "length_ang": 1.851, "bond_order": 0.48, "charge": -0.85, "hydrogen_bonds_accepted": 2, "angle_from_the_leaving_atom": 171}], "imaginary_modes_counted_as_real_per_cm": ["17i"]}, {"point": "saddle 2", "what": "Between the two ends of its descents, Si2–O5 breaks, H21 moves from O9 to O7 and H31 moves from O7 to O5.", "unstable_mode_per_cm": "305i", "that_mode_mostly_changes": ["O7–H21", "O9–H21"], "free_energy_at_25_C_kJ_per_mol": {"ωB97M-V": 119.7, "PBE0-D3(BJ)": 108.4, "r²SCAN-D4": 96.4, "LC-ωPBE-D3(BJ)": 117.9, "ωB97M-V in C-PCM": 127.7}, "energy_without_thermal_terms_by_ωB97M-V_kJ_per_mol": 24.6, "centre": "Si2", "centre's_charge": 1.77, "centre's_neighbours": [{"atoms": "Si2–O5", "group": "O(Si), which leaves", "length_ang": 1.845, "bond_order": 0.46, "charge": -1.0, "hydrogen_bonds_accepted": 1}, {"atoms": "Si2–C1", "group": "CH₃", "length_ang": 1.878, "bond_order": 0.76, "charge": -0.92, "angle_from_the_leaving_atom": 91}, {"atoms": "Si2–O3", "group": "OH", "length_ang": 1.691, "bond_order": 0.7, "charge": -0.9, "hydrogen_bonds_accepted": 0, "angle_from_the_leaving_atom": 87}, {"atoms": "Si2–O4", "group": "OH", "length_ang": 1.715, "bond_order": 0.65, "charge": -0.87, "hydrogen_bonds_accepted": 1, "angle_from_the_leaving_atom": 87}, {"atoms": "Si2–O10", "group": "OH", "length_ang": 1.797, "bond_order": 0.54, "charge": -0.9, "hydrogen_bonds_accepted": 1, "angle_from_the_leaving_atom": 176}], "other_changing_bonds": [{"atoms": "O5–H31", "length_ang": 1.566, "bond_order": 0.16}, {"atoms": "O7–H21", "length_ang": 1.273, "bond_order": 0.36}, {"atoms": "O7–H31", "length_ang": 1.021, "bond_order": 0.67}, {"atoms": "O9–H21", "length_ang": 1.152, "bond_order": 0.47}]}, {"point": "the products' complex", "molecules": "SiCH₆O₃ + SiH₄O + NH₄⁺ + 3 H₂O", "free_energy_at_25_C_kJ_per_mol": {"ωB97M-V": 44.9, "PBE0-D3(BJ)": 34.7, "r²SCAN-D4": 31.1, "LC-ωPBE-D3(BJ)": 47.7, "ωB97M-V in C-PCM": 47.6}, "energy_without_thermal_terms_by_ωB97M-V_kJ_per_mol": -47.7, "centre": "Si2", "centre's_charge": 1.83, "centre's_neighbours": [{"atoms": "Si2–O5", "group": "OH(Si), which leaves", "length_ang": 3.742, "bond_order": 0, "charge": -0.89, "hydrogen_bonds_accepted": 2}, {"atoms": "Si2–C1", "group": "CH₃", "length_ang": 1.838, "bond_order": 0.82, "charge": -0.94}, {"atoms": "Si2–O3", "group": "OH", "length_ang": 1.643, "bond_order": 0.78, "charge": -0.92, "hydrogen_bonds_accepted": 0}, {"atoms": "Si2–O4", "group": "OH", "length_ang": 1.636, "bond_order": 0.78, "charge": -0.93, "hydrogen_bonds_accepted": 0}, {"atoms": "Si2–O10", "group": "OH", "length_ang": 1.68, "bond_order": 0.66, "charge": -0.88, "hydrogen_bonds_accepted": 2}]}], "barrier": {"at_25_C_kJ_per_mol": {"ωB97M-V": 122.1, "PBE0-D3(BJ)": 109.1, "r²SCAN-D4": 96.4, "LC-ωPBE-D3(BJ)": 119.8, "ωB97M-V in C-PCM": 128.9}, "range_over_the_methods_kJ_per_mol": 32.5, "that_range_as_percent_of_ωB97M-V's_barrier": 27, "by_ωB97M-V_it_runs": "from the separate reactants to saddle 1", "its_parts_by_ωB97M-V_kJ_per_mol": {"energy_in_a_vacuum": 38.0, "the_continuum": -15.4, "zero_point_energy": 22.0, "thermal_enthalpy": -19.3, "minus_T_times_entropy": 96.8}, "the_same_rise_by_the_structures'_B3LYP-D4_kJ_per_mol": 122.9}, "rates": [{"celsius": 25, "barrier_by_ωB97M-V_kJ_per_mol": 122.1, "log10_of_the_rate_per_second_with_1_mol_per_L_of_etchant": {"ωB97M-V": -8.6, "PBE0-D3(BJ)": -6.3, "r²SCAN-D4": -4.1, "LC-ωPBE-D3(BJ)": -8.2, "ωB97M-V in C-PCM": -9.8}, "log10_of_the_dilute_rate_constant_from_the_separate_reactants_by_ωB97M-V_L_per_mol_s": -8.6}, {"celsius": 80, "barrier_by_ωB97M-V_kJ_per_mol": 138.6, "log10_of_the_rate_per_second_with_1_mol_per_L_of_etchant": {"ωB97M-V": -7.6, "PBE0-D3(BJ)": -5.7, "r²SCAN-D4": -3.8, "LC-ωPBE-D3(BJ)": -7.3, "ωB97M-V in C-PCM": -8.6}}], "another_path": {"mechanism": "associative: the centre takes a new group, and the bond breaks afterwards", "points": ["the reactants' complex", {"point": "saddle 3", "what": "Between the two ends of its descents, Si2–O10 forms.", "unstable_mode_per_cm": "96i", "that_mode_mostly_changes": ["Si2–O10"], "free_energy_at_25_C_kJ_per_mol": {"ωB97M-V": 76.4, "PBE0-D3(BJ)": 77.6, "r²SCAN-D4": 67.5, "LC-ωPBE-D3(BJ)": 82.4, "ωB97M-V in C-PCM": 75.8}, "energy_without_thermal_terms_by_ωB97M-V_kJ_per_mol": -11.3, "note": "By ωB97M-V, with the thermal terms, it lies under a neighbouring minimum, and so is no barrier from that side.", "centre": "Si2", "centre's_charge": 1.8, "centre's_neighbours": [{"atoms": "Si2–O5", "group": "O(Si), which leaves", "length_ang": 1.692, "bond_order": 0.64, "charge": -1.03, "hydrogen_bonds_accepted": 0}, {"atoms": "Si2–C1", "group": "CH₃", "length_ang": 1.856, "bond_order": 0.8, "charge": -0.93, "angle_from_the_leaving_atom": 102}, {"atoms": "Si2–O3", "group": "OH", "length_ang": 1.678, "bond_order": 0.69, "charge": -0.87, "hydrogen_bonds_accepted": 1, "angle_from_the_leaving_atom": 97}, {"atoms": "Si2–O4", "group": "OH", "length_ang": 1.674, "bond_order": 0.7, "charge": -0.87, "hydrogen_bonds_accepted": 1, "angle_from_the_leaving_atom": 98}, {"atoms": "Si2–O10", "group": "OH₂", "length_ang": 2.261, "bond_order": 0.22, "charge": -0.75, "hydrogen_bonds_accepted": 0, "angle_from_the_leaving_atom": 173}]}, {"point": "intermediate 2", "what": "an adduct", "molecules": "Si₂CH₁₀O₄ + NH₄⁺ + 3 H₂O", "free_energy_at_25_C_kJ_per_mol": {"ωB97M-V": 76.9, "PBE0-D3(BJ)": 75.5, "r²SCAN-D4": 68.4, "LC-ωPBE-D3(BJ)": 80.1, "ωB97M-V in C-PCM": 81.8}, "energy_without_thermal_terms_by_ωB97M-V_kJ_per_mol": -15.6, "centre": "Si2", "centre's_charge": 1.78, "centre's_neighbours": [{"atoms": "Si2–O5", "group": "O(Si), which leaves", "length_ang": 1.72, "bond_order": 0.6, "charge": -1.03, "hydrogen_bonds_accepted": 0}, {"atoms": "Si2–C1", "group": "CH₃", "length_ang": 1.864, "bond_order": 0.79, "charge": -0.92, "angle_from_the_leaving_atom": 99}, {"atoms": "Si2–O3", "group": "OH", "length_ang": 1.672, "bond_order": 0.73, "charge": -0.91, "hydrogen_bonds_accepted": 0, "angle_from_the_leaving_atom": 95}, {"atoms": "Si2–O4", "group": "OH₂", "length_ang": 2.07, "bond_order": 0.3, "charge": -0.72, "hydrogen_bonds_accepted": 0, "angle_from_the_leaving_atom": 173}, {"atoms": "Si2–O7", "group": "OH", "length_ang": 1.699, "bond_order": 0.65, "charge": -0.85, "hydrogen_bonds_accepted": 2, "angle_from_the_leaving_atom": 95}]}, {"point": "saddle 4", "what": "Between the two ends of its descents, Si2–O5 breaks and H29 moves from O4 to O9.", "unstable_mode_per_cm": "170i", "that_mode_mostly_changes": ["Si2–O5"], "free_energy_at_25_C_kJ_per_mol": {"ωB97M-V": 131.5, "PBE0-D3(BJ)": 119.3, "r²SCAN-D4": 108.3, "LC-ωPBE-D3(BJ)": 131.8, "ωB97M-V in C-PCM": 139.4}, "energy_without_thermal_terms_by_ωB97M-V_kJ_per_mol": 34.1, "centre": "Si2", "centre's_charge": 1.79, "centre's_neighbours": [{"atoms": "Si2–O5", "group": "O(Si), which leaves", "length_ang": 2.338, "bond_order": 0.21, "charge": -1.05, "hydrogen_bonds_accepted": 1}, {"atoms": "Si2–C1", "group": "CH₃", "length_ang": 1.854, "bond_order": 0.81, "charge": -0.92, "angle_from_the_leaving_atom": 88}, {"atoms": "Si2–O3", "group": "OH", "length_ang": 1.673, "bond_order": 0.7, "charge": -0.88, "hydrogen_bonds_accepted": 1, "angle_from_the_leaving_atom": 79}, {"atoms": "Si2–O4", "group": "OH", "length_ang": 1.715, "bond_order": 0.62, "charge": -0.86, "hydrogen_bonds_accepted": 1, "angle_from_the_leaving_atom": 167}, {"atoms": "Si2–O7", "group": "OH", "length_ang": 1.669, "bond_order": 0.71, "charge": -0.87, "hydrogen_bonds_accepted": 1, "angle_from_the_leaving_atom": 78}], "other_changing_bonds": [{"atoms": "O4–H29", "length_ang": 1.554, "bond_order": 0.18}, {"atoms": "O9–H29", "length_ang": 1.028, "bond_order": 0.65}], "other_imaginary_modes_counted_as_real_per_cm": ["76i"]}, "the products' complex"], "barrier_at_25_C_kJ_per_mol": {"ωB97M-V": 131.5, "PBE0-D3(BJ)": 119.3, "r²SCAN-D4": 108.3, "LC-ωPBE-D3(BJ)": 131.8, "ωB97M-V in C-PCM": 139.4}}, "net_reaction": {"about": "That bond's reaction with the neutral reagent, between separate molecules in the continuum with no explicit water, each at 1 mol/L but for water, which is pure. Against eight measured equilibria, ωB97M-V's net reactions are 28 kJ/mol (109%) too favourable for the four in which HF replaces a borate's OH, and 6 (47%) off on average for the rest.", "smiles": "C[Si](O)(O)O[SiH3] + O >> C[Si](O)(O)O + O[SiH3]", "free_energy_at_25_C_kJ_per_mol": {"ωB97M-V": 4.8, "PBE0-D3(BJ)": 5.0, "r²SCAN-D4": 4.0, "LC-ωPBE-D3(BJ)": 6.6, "CCSD(T)": 6.9, "ωB97M-V in C-PCM": 5.6}, "energy_without_thermal_terms_by_ωB97M-V_kJ_per_mol": 19.6}, "other_saddles_or_held_points": {"about": "These are the structures' own B3LYP-D4 energies, with no thermal terms, above the reactants' complex. None is on the paths above.", "list": [{"between": ["the reactants' complex", "the products' complex"], "is_a_saddle": true, "energy_kJ_per_mol": 127.9, "changing_bonds_ang": ["Si–O 2.38", "O–H 1.03", "O–H 1.53"]}]}, "starts_in_the_search": 10147, "series": ["Si–OSiH₃, with OH or CH₃ on the centre, in which what changes is the number of CH₃ groups on the centre", "Si(OH)₂R–OSiH₃, in which what changes is the group R on the centre", "Si(CH₃)(OH)₂–OSiH₃ with each etchant"], "structures_ang": {"the separate cluster": ["C -0.397 -0.706 -1.971", "Si 0.187 -0.639 -0.228", "O 1.637 -1.423 -0.179", "O -0.876 -1.294 0.856", "O 0.368 0.902 0.288", "Si 0.000 2.008 1.450", "H -0.552 -1.749 -2.290", "H -1.351 -0.166 -2.078", "H 0.341 -0.245 -2.646", "H 2.095 -1.509 0.671", "H -1.137 -2.221 0.750", "H 0.542 1.575 2.761", "H 0.614 3.298 1.059", "H -1.471 2.168 1.558"], "the reactants' complex": ["C -1.158 2.312 -2.148", "Si -1.012 1.126 -0.750", "O -0.859 -0.437 -1.269", "O 0.300 1.549 0.159", "O -2.349 1.128 0.190", "Si -3.207 0.479 1.434", "O 0.460 0.361 2.549", "N -0.226 -2.468 0.603", "O 1.363 -0.989 -2.664", "O 2.255 -1.401 1.430", "O 2.666 0.346 -0.640", "H -0.249 2.278 -2.771", "H -2.021 2.061 -2.784", "H -1.283 3.343 -1.779", "H -0.087 -0.642 -1.866", "H 0.356 1.168 1.081", "H -2.823 -0.940 1.639", "H -2.942 1.244 2.675", "H -4.648 0.561 1.099", "H 1.176 -0.282 2.337", "H 0.809 0.913 3.265", "H 0.728 -2.200 0.935", "H -0.874 -2.485 1.398", "H -0.200 -3.396 0.169", "H -0.548 -1.758 -0.093", "H 1.976 -0.509 -2.058", "H 1.442 -0.537 -3.518", "H 2.580 -0.827 0.694", "H 3.030 -1.853 1.796", "H 3.436 0.928 -0.727", "H 1.908 0.926 -0.389"], "saddle 1": ["C 0.282 2.441 -1.705", "Si 0.349 0.980 -0.525", "O -0.203 1.186 1.082", "O 0.937 -0.555 -0.982", "O -1.312 0.396 -0.976", "Si -2.127 0.331 -2.392", "O 0.846 -0.683 2.673", "N -2.289 -1.570 0.744", "O 2.040 1.347 0.047", "O 3.031 0.090 2.004", "O 0.351 -2.542 0.812", "H -0.679 2.972 -1.620", "H 1.093 3.168 -1.550", "H 0.361 2.082 -2.746", "H -1.169 1.191 1.147", "H 1.905 -0.587 -0.962", "H -3.191 -0.701 -2.268", "H -1.244 -0.039 -3.531", "H -2.778 1.627 -2.721", "H 0.343 0.037 2.185", "H 0.679 -1.499 2.124", "H -1.452 -2.170 0.886", "H -1.996 -0.778 0.116", "H -2.614 -1.204 1.645", "H -3.043 -2.110 0.307", "H 2.697 0.614 1.164", "H 2.189 2.290 0.207", "H 1.975 -0.369 2.416", "H 3.598 -0.632 1.687", "H 0.601 -1.936 0.067", "H 0.820 -3.377 0.667"], "intermediate 1": ["C -1.431 2.296 -0.336", "Si -0.651 0.588 -0.356", "O -0.672 -0.440 1.029", "O 0.194 0.035 -1.732", "O -2.112 -0.226 -0.922", "Si -2.731 -0.607 -2.374", "O 1.215 -2.192 0.940", "N 0.897 1.209 3.078", "O 0.935 1.202 0.375", "O 3.018 -0.413 0.760", "O 0.753 -2.659 -1.548", "H -0.701 3.119 -0.376", "H -2.150 2.420 -1.160", "H -1.997 2.407 0.605", "H -1.487 -0.966 1.031", "H 1.112 0.343 -1.763", "H -2.082 -1.805 -2.975", "H -2.608 0.508 -3.356", "H -4.178 -0.915 -2.216", "H 0.449 -1.524 1.086", "H 0.470 -1.731 -1.747", "H 0.006 1.572 3.433", "H 0.906 1.249 2.011", "H 1.003 0.236 3.384", "H 1.665 1.769 3.466", "H 2.317 0.266 0.532", "H 1.197 2.068 0.032", "H 2.049 -1.580 0.886", "H 3.578 -0.495 -0.027", "H -0.019 -3.214 -1.740", "H 1.058 -2.520 -0.020"], "saddle 2": ["C -0.729 0.504 -1.467", "Si 0.976 -0.051 -0.906", "O 2.140 -0.546 -2.029", "O 1.343 -0.176 0.765", "O 0.419 -1.808 -0.830", "Si 0.821 -3.076 -1.786", "O -1.594 -2.218 0.742", "N -0.025 3.367 0.429", "O -2.366 -0.204 1.851", "O 1.592 1.636 -0.877", "O -0.286 1.234 2.345", "H -0.748 1.535 -1.849", "H -1.119 -0.166 -2.248", "H -1.431 0.446 -0.619", "H 2.673 0.183 -2.375", "H 1.235 -1.085 1.083", "H 0.572 -2.814 -3.228", "H -0.042 -4.220 -1.382", "H 2.235 -3.505 -1.622", "H -1.304 -2.871 1.399", "H -1.982 -1.163 1.340", "H -0.277 2.813 1.269", "H -0.870 3.589 -0.108", "H 0.636 2.760 -0.151", "H 0.435 4.239 0.710", "H -2.836 -0.446 2.667", "H -1.567 0.377 2.115", "H 0.408 0.728 1.832", "H 2.467 1.725 -0.469", "H 0.018 1.263 3.265", "H -0.794 -2.048 0.131"], "the products' complex": ["C 2.987 1.787 -1.802", "Si 1.583 0.908 -1.002", "O 0.612 0.267 -2.162", "O 2.121 -0.231 0.041", "O -1.287 -1.486 -1.166", "Si -2.189 -2.578 -2.038", "O 0.220 -1.957 0.960", "N -1.971 0.785 0.477", "O -0.857 -0.346 2.836", "O 0.673 1.956 -0.056", "O 0.830 1.768 2.725", "H 3.658 2.219 -1.043", "H 3.571 1.097 -2.431", "H 2.618 2.606 -2.440", "H -0.107 -0.348 -1.883", "H 1.484 -0.898 0.400", "H -2.882 -1.792 -3.082", "H -3.177 -3.254 -1.162", "H -1.314 -3.600 -2.664", "H 0.466 -2.845 1.260", "H -0.180 -1.490 1.739", "H -1.164 1.399 0.270", "H -1.828 0.384 1.426", "H -1.969 0.009 -0.212", "H -2.848 1.311 0.430", "H -1.160 -0.575 3.727", "H -0.208 0.400 2.936", "H 1.751 1.576 2.959", "H 0.482 2.839 -0.413", "H 0.836 1.886 1.748", "H -0.752 -1.797 -0.379"], "saddle 3": ["C 0.783 1.986 -0.480", "Si -0.590 0.756 -0.264", "O -1.096 0.349 1.284", "O -0.753 -0.455 -1.408", "O -1.947 1.669 -0.700", "Si -2.477 3.159 -1.102", "O 0.235 -3.214 0.916", "N 0.575 -0.053 3.434", "O 0.428 -2.870 -1.821", "O 1.057 -0.607 0.471", "O 2.791 -1.455 -1.527", "H 0.648 2.513 -1.439", "H 0.714 2.742 0.321", "H 1.792 1.557 -0.459", "H -1.959 0.727 1.513", "H -1.493 -0.295 -2.014", "H -2.112 4.156 -0.061", "H -1.895 3.601 -2.396", "H -3.955 3.118 -1.231", "H 0.216 -3.320 -0.063", "H -0.687 -3.313 1.197", "H 0.898 -1.027 3.427", "H 0.091 0.135 4.320", "H 1.389 0.567 3.357", "H -0.073 0.110 2.619", "H -0.064 -2.014 -1.747", "H 0.044 -3.341 -2.575", "H 1.736 -0.790 -0.220", "H 0.726 -1.500 0.728", "H 2.912 -0.835 -2.262", "H 2.066 -2.054 -1.817"], "intermediate 2": ["C -2.119 0.919 0.631", "Si -0.302 0.741 1.007", "O 0.711 2.050 1.238", "O 0.045 1.280 -0.961", "O -0.403 0.345 2.678", "Si -1.418 -0.214 3.822", "O 0.411 -0.733 0.552", "N 2.236 -1.214 -1.518", "O 2.680 1.603 -1.747", "O -0.998 -0.323 -2.849", "O -1.147 -2.401 -1.079", "H -2.503 1.827 1.127", "H -2.358 0.988 -0.438", "H -2.671 0.063 1.052", "H 0.906 2.190 2.176", "H -0.324 0.695 -1.679", "H -0.654 -0.432 5.076", "H -2.038 -1.505 3.416", "H -2.513 0.754 4.099", "H 0.604 -1.291 1.322", "H -0.367 -0.555 -3.546", "H 3.019 -1.812 -1.236", "H 2.579 -0.261 -1.752", "H 1.769 -1.625 -2.333", "H 1.552 -1.114 -0.731", "H 2.821 2.079 -2.582", "H 0.982 1.467 -1.205", "H -1.109 -1.147 -2.312", "H 3.288 2.016 -1.113", "H -0.651 -1.869 -0.418", "H -2.029 -2.522 -0.696"], "saddle 4": ["C -2.859 0.022 0.440", "Si -1.148 0.100 -0.271", "O -0.284 1.502 0.019", "O -1.386 0.336 -1.952", "O -0.341 -0.309 1.885", "Si -1.077 -0.671 3.276", "O -0.296 -1.318 -0.485", "N 2.277 -0.209 1.669", "O 0.787 0.497 -3.317", "O 1.588 -1.753 -2.406", "O 1.836 2.101 -1.613", "H -3.609 0.289 -0.320", "H -3.085 -0.995 0.796", "H -2.969 0.712 1.290", "H -0.062 1.570 0.963", "H -2.028 1.019 -2.199", "H -1.934 -1.893 3.181", "H -1.965 0.425 3.770", "H -0.080 -0.933 4.359", "H -0.023 -1.659 0.384", "H 1.376 -2.530 -2.947", "H 2.728 0.116 2.531", "H 1.193 -0.258 1.799", "H 2.507 0.442 0.910", "H 2.648 -1.135 1.431", "H 1.194 -0.419 -3.081", "H 1.294 1.184 -2.744", "H 0.905 -1.727 -1.689", "H -0.138 0.459 -2.869", "H 1.098 1.996 -0.961", "H 1.849 3.041 -1.850"]}, "run_times": ["search by a learned potential (OrbMol-v2) plus a model of solvation (31 atoms): 841 s on 32 vCPUs (AMD EPYC).", "convergence of saddles, with the descents to their ends, by B3LYP-D4 in C-PCM water, in PySCF, 6 runs (31 atoms): 403 to 1,648 s each on 8 vCPUs (AMD EPYC, Intel Xeon).", "relaxation of the lowest candidates by B3LYP-D4 in C-PCM water, in PySCF, 5 runs (31 atoms): 55 to 508 s each on 8 vCPUs (AMD EPYC, Intel Xeon).", "vibrations by B3LYP-D4 in C-PCM water, in PySCF, 8 runs (31 atoms): 603 to 831 s each on 32 vCPUs (AMD EPYC, Intel Xeon).", "def2-TZVPD single points in PySCF, in four functionals in SMD water, and in ωB97M-V also in C-PCM and a vacuum, 15 runs (3 to 31 atoms): 18 to 1,394 s each on 4 vCPUs (AMD EPYC, Intel Xeon).", "search by a learned potential (OrbMol-v2) plus a model of solvation, 3 runs (11 to 17 atoms): 84 to 461 s each on 16 vCPUs (AMD EPYC, Intel Xeon).", "relaxation of the lowest candidates by B3LYP-D4 in C-PCM water, in PySCF, 5 runs (3 to 17 atoms): 17 to 193 s each on 4 vCPUs (AMD EPYC).", "vibrations by B3LYP-D4 in C-PCM water, in PySCF, 5 runs (3 to 17 atoms): 7 to 412 s each on 4 vCPUs (AMD EPYC).", "search by a learned potential (OrbMol-v2) plus a model of solvation, 2 runs (3 to 6 atoms): 10 to 18 s each on 4 vCPUs (AMD EPYC)."]}